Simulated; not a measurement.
{"formula": "C14H14CoO7", "space_group": "C2/c", "property": "relaxed structure and formation energy", "method": {"name": "r²SCAN+rVV10", "program": "dft", "known_error": "On molecular and organic crystals with hydrogen in our tests, none with a Hubbard U, it put 14 formation energies 0.1 eV per atom below their measured enthalpies, and made volumes 5% too small, on average. Its competing phases and elements may have used any of our builds. Put on one zero, their energies agreed within 0.13 meV per atom in nine of ten, but about one magnetic run in fifty ended in another state."}, "notes": ["The hull is built from a list of measured and predicted phases of these elements, in the same method. Most of those were relaxed by a learned potential and then loosely by DFT, which in a few left the potential's cell as it was.", "In our tests the cohesive energies of 22 transition metals missed by 0.4 eV per atom on average, and a compound carries its elements' errors in proportion.", "The formation energy leaves out zero-point energy, which matters with so much hydrogen.", "An organic compound can lie far above the hull and still keep, since its bonds change only over high barriers.", "The groups are judged by their atoms' distances, and leave out bonds to metals.", "A label such as H1 counts that element's sites, in the structure's order.", "Our list of phases has no other structure of this formula, so none was compared.", "Its gap is called direct or indirect in the zone of the magnetic cell, which is twice as large as the crystal's primitive cell and folds its bands.", "Without a U, the gap in r²SCAN+rVV10 of a compound with moments on an open d shell can be several times too narrow.", "r²SCAN+rVV10 can choose the wrong magnetic order, or give one to a crystal that really has none."], "structure": {"cell": {"a": 6.744, "b": 31.687, "c": 6.09, "beta": 96.06}, "sites": [["Co", "4a", 0, 0, 0], ["H", "8f", 0.0326, 0.4387, 0.3806], ["H", "8f", 0.097, 0.2091, 0.0975], ["H", "8f", 0.0881, 0.1311, 0.0974], ["H", "8f", 0.1053, 0.2673, 0.4293], ["H", "8f", 0.1146, 0.3451, 0.4356], ["H", "8f", 0.1772, 0.4911, 0.2188], ["H", "8f", 0.2201, 0.4588, 0.7001], ["C", "4e", 0, 0.6029, 0.25], ["C", "4e", 0, 0.65, 0.25], ["C", "4e", 0, 0.7386, 0.25], ["C", "4e", 0, 0.7851, 0.25], ["C", "4e", 0, 0.8736, 0.25], ["C", "4e", 0, 0.9204, 0.25], ["C", "8f", 0.0493, 0.1486, 0.9462], ["C", "8f", 0.051, 0.1923, 0.9456], ["C", "8f", 0.0579, 0.2841, 0.5698], ["C", "8f", 0.0627, 0.3278, 0.5721], ["O", "4e", 0, 0.4569, 0.25], ["O", "8f", 0.0227, 0.0612, 0.9354], ["O", "8f", 0.1052, 0.4158, 0.6198], ["O", "8f", 0.2149, 0.0126, 0.2804]], "relaxed_in": "r²SCAN+rVV10", "before_relaxation": {"source": "a measured one from the Crystallography Open Database", "space_group": "C2/c", "cell": {"a": 6.95, "b": 31.585, "c": 6.226, "beta": 95.84}, "sites": [["Co", "4a", 0, 0, 0], ["H", "8f", 0.0417, 0.4413, 0.3563], ["H", "8f", 0.0827, 0.2088, 0.0757], ["H", "8f", 0.0947, 0.1329, 0.0619], ["H", "8f", 0.0987, 0.2712, 0.4502], ["H", "8f", 0.1054, 0.3432, 0.4666], ["H", "8f", 0.1898, 0.4957, 0.2015], ["H", "8f", 0.233, 0.4637, 0.6889], ["C", "4e", 0, 0.6014, 0.25], ["C", "4e", 0, 0.649, 0.25], ["C", "4e", 0, 0.7375, 0.25], ["C", "4e", 0, 0.7847, 0.25], ["C", "4e", 0, 0.8728, 0.25], ["C", "4e", 0, 0.9204, 0.25], ["C", "8f", 0.047, 0.1489, 0.9403], ["C", "8f", 0.0491, 0.1929, 0.9387], ["C", "8f", 0.0583, 0.2852, 0.5777], ["C", "8f", 0.0617, 0.3288, 0.5791], ["O", "4e", 0, 0.4571, 0.25], ["O", "8f", 0.0136, 0.0615, 0.9292], ["O", "8f", 0.1007, 0.417, 0.6229], ["O", "8f", 0.2081, 0.0123, 0.2766]]}}, "values": {"formation_energy_eV_per_atom": -0.494, "energy_above_hull_meV_per_atom": 128, "cohesive_energy_eV_per_atom": 5.09, "band_gap_eV": 1.41, "gap_is_direct": false, "least_direct_gap_eV": 1.45, "density_g_per_cm3": 1.81, "volume_Å3_per_atom": 8.99, "magnetic_order": "antiferromagnetic", "kind_of_order_is_decided_in_this_method": true, "net_moment_μB_per_formula_unit": 0.0, "covalent_groups_of_non_metals_per_formula_unit": {"H2O": 3, "C14H8O4": 1}, "dimensions_of_bonding": 1, "is_polar": false, "nearest_neighbours_Å": {"H–O": 0.99, "H–C": 1.08, "C–O": 1.27, "C–C": 1.38, "Co–O": 1.99}, "neighbours": {"Co": "6 O (2 at 1.99, 2 at 2.11 and 2 at 2.16 Å) [CoO₆ octahedron, angles 85 to 95°]", "H1, H6 and H7": "1 O at 0.99 to 1.01 Å, facing 1 O at 1.62 to 1.65 Å (O–H···O 169 to 173°)", "H2, H3, H4 and H5": "1 C at 1.08 Å", "C1 and C6": "2 O at 1.27 Å (124 to 125° apart) and 1 C at 1.48 to 1.49 Å", "C2, C3, C4 and C5": "3 C at 1.40 to 1.49 Å", "C7, C8, C9 and C10": "1 H at 1.08 Å and 2 C at 1.38 to 1.40 Å (C–C–C 120 to 121°)", "O1": "2 H at 0.99 Å (108° apart)", "O2": "1 C at 1.27 Å and 1 Co at 1.99 Å (C–O–Co 128°)", "O3": "1 C at 1.27 Å", "O4": "2 H at 1.00 and 1.01 Å (108° apart) and 2 Co at 2.11 and 2.16 Å (Co–O–Co 91°)"}, "shortest_distances_of_other_pairs_Å": {"Co–Co": 3.04}, "lowest_mixture_of_other_formulas": [{"formula": "H2O", "space_group": "R-3", "share_of_atoms": 0.583, "formation_energy_eV_per_atom": -1.067, "structure_is_from": "the Materials Project"}, {"formula": "C", "share_of_atoms": 0.389}, {"formula": "Co", "share_of_atoms": 0.028}], "energy_above_that_mixture_meV_per_atom": 128}, "measured": ["Measured at an unlisted temperature: a = 6.950 Å, b = 31.585 Å, c = 6.226 Å and β = 95.84° (Inorganic Chemistry, 2000; COD 4321549). The relaxed volume is 4.8% smaller. In the measured cell, the relaxed fractional coordinates put every atom but H within 0.08 Å of its measured place, and every H within 0.24 Å. A measured place of H is often rough, above all where it was found with X-rays, which hardly see H and put it too near the atom that it is bonded to."], "notes_on_the_results": {"notes": ["DFT reaches this structure both by itself and after a learned potential has taken the relaxation's first steps. No distortion of lower symmetry was looked for, except any that an order of spins or orbitals brings, so the crystal may be unstable against one.", "Through its 6 O, Co shares edges with 2 Co. That count leaves out C.", "The strongest bonds, judged by their lengths, form chains and separate H₂O groups, and the shortest contact between those is H–O at 1.62 Å. That joins two of one kind of part, and not parts of different kinds. Between atoms other than H it is O–O at 2.61 Å.", "The formation energy is relative to ferromagnetic fcc Co (lower in r²SCAN+rVV10 than its usual form), H₂ molecules, graphite and O₂ molecules.", "In its magnetic order, a distortion strains the crystal by up to 0.3% and shifts atoms by up to 0.02 Å, which is averaged out in the structure that is given. Before that averaging, 1/4 of Co has 6 O (2 at 1.98, 2 at 2.12 and 2 at 2.17 Å), half has 6 O (2 at 1.98, 2 at 2.11 and 2 at 2.16 Å) and 1/4 has 6 O (2 at 1.99, 2 at 2.10 and 2 at 2.14 Å)."]}, "run_times": {"relaxation_and_ground_state": ["The learned potential PET-OMat, first guess at the structure, which DFT may not use (72 atoms): 32 s on 4 vCPUs (AMD EPYC).", "r²SCAN+rVV10 single point, 18 runs: from 9 s (72 atoms, 10 k-points, light settings) to 87 s (144 atoms, 10 k-points, spin-polarised, light settings) on 16 vCPUs (AMD EPYC), summing to 9.9 min.", "r²SCAN+rVV10 relaxation, 7 runs (spin-polarised): from 40 s (72 atoms, 10 k-points, 8 steps) to 3.3 min (144 atoms, 12 k-points, 10 steps) on 16 vCPUs (AMD EPYC), summing to 13 min.", "r²SCAN+rVV10 relaxation, 2 runs (144 atoms, spin-polarised): 46 min (36 k-points, 2 steps) and 1.8 h (12 k-points, 21 steps) on 32 vCPUs.", "r²SCAN+rVV10 single point with band energies, 2 runs (144 atoms, 36 k-points, spin-polarised): 4.7 min (bands at 51 k-points) and 5.8 min (bands at 49 k-points) on 16 vCPUs (AMD EPYC).", "Together these used 91 vCPU-hours."]}}